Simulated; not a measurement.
{"formula": "CaMg2WN4", "space_group": "Pmn2_1", "property": "large polarons", "method": {"name": "r²SCAN, by Fröhlich's model and Feynman's solution of it, from the band masses, the Born charges and the vibrations at Γ", "program": "dft", "known_error": "In our tests on six simple semiconductors and halides, the electrons' coupling lay within 20% of the value that follows from measurements in five (listed by Devreese, arXiv:cond-mat/0004497) and was half of it in CuCl (whose measured phonon we took from memory), and holes, edges of d or f bands and compounds of Pb, Bi or Po weren't tested."}, "notes": ["Spin–orbit coupling is left out. Where an edge is made of the levels of W, other than s levels, it can change that carrier's mass severalfold, and the other values change with the mass.", "Masses are in electron masses, at the polar phonons' energy from each band edge, and α is the Fröhlich coupling. The model leaves out short-range forces, which can trap a carrier whatever its α.", "Here k is in the reciprocal vectors of the cell that is given.", "The remaining notes are on the crystal's structure and ground state.", "The gap in r²SCAN is typically 20 to 30% too narrow, by our tests."], "values": {"electron_frohlich_coupling": 1.72, "electron_polaron_binding_meV": 131, "electron_polaron_mass_m_e": 1.8, "hole_frohlich_coupling": 2.93, "hole_polaron_binding_meV": 226, "hole_polaron_mass_m_e": null, "mean_longitudinal_polar_phonon_meV": 74}, "structure": {"cell": {"a": 7.197, "b": 5.845, "c": 5.335}, "sites": [["Ca", "2a", 0, 0.1694, 0], ["Mg", "4b", 0.2469, 0.3308, 0.4832], ["W", "2a", 0, 0.8134, 0.474], ["N", "2a", 0, 0.1323, 0.5401], ["N", "2a", 0, 0.7845, 0.1272], ["N", "4b", 0.2122, 0.6686, 0.5949]], "relaxed_in": "r²SCAN", "starting_structure": "a calculated one from the Alexandria database"}, "ground_state": {"method": "r²SCAN", "program": "dft", "energy_above_hull_meV_per_atom": 1, "magnetic_order": "none"}, "notes_on_the_results": {"notes": ["ε∞ is 4.64 and ε₀ is 9.40, and 1/ε∞ − 1/ε₀, as a mean over directions, is 0.109. The longitudinal polar modes that screen most lie between 34 and 108 meV. One mean stands for them only roughly.", "Electrons, at a point near k = (0, 0.07, 0): the conductivity mass is 1.3, and α uses ⟨√m⟩² = 1.3. Summed over the polar modes, α is 1.72, and with a mean phonon of 74 meV the length √(ħ/2mω) is 6.3 Å. The polaron is bound by 131 meV, and its mass is 1.8. Another valley at a point near k = (0.01, 0.5, 0), 0.14 eV further from the gap, is left out.", "Holes, at the zone-boundary point k = (0, 0.5, 0): the conductivity mass is 4.2, and α uses ⟨√m⟩² = 3.7. Summed over the polar modes, α is 2.93, and with a mean phonon of 74 meV the length √(ħ/2mω) is 3.7 Å. The polaron is bound by 226 meV, and its mass is 8.9. With the band's anisotropy, the coupling adds to the polaron's mass, to first order, as α = 3.56 would in a round band. By direction and band, the masses run from about 1.7 to 9.6 or more, so one mass stands for them only roughly. So heavy a carrier, with so short a length, may really be a small polaron, which this model doesn't describe. Many carriers would lie further from the edge than the band was followed, so the conductivity mass and the polaron's mass are rough. The band is no ellipsoid, and by a rough estimate its warping could change the polaron's mass by a tenth to a fifth. By another interpolation of the bands, summed over the whole zone with any other valleys, the conductivity mass is about 3.6 instead, so the polaron's mass counts as no value.", "Each band within 0.12 eV of an edge is calculated out to 0.4 Å⁻¹ from it, and interpolated smoothly between the calculated directions. The conductivity mass is from the carriers' mean squared speed in those bands, by Boltzmann's weights. Their kT is set to two fifths of the phonons' energy, so that a parabolic band's current would be carried at that energy.", "For the coupling and the range of masses, a band is taken as a parabola in each direction, which understates α and the polaron's mass where it flattens further out. Where it doesn't reach the phonons' energy, the parabola is fitted where it comes nearest to that, and is rough. In the coupling, a split-off band counts by its Boltzmann factor at 300 K, or is left out if it's over 0.04 eV away and flat in some direction. A polaron's mass is the conductivity mass times the factor that Feynman's whole solution gives for the ellipsoid that best fits its band."]}, "run_times": {"this_property": ["r²SCAN DFPT Γ-point phonons, permittivity and Born charges with their ground state (16 atoms, 48 k-points, further k-points of its own for the field's response): 24 s on 16 vCPUs (AMD EPYC).", "r²SCAN single point with band energies, 2 runs (16 atoms, 48 k-points): 11 s (bands at 99 k-points) and 13 s (bands at 56 k-points) on 16 vCPUs.", "r²SCAN single point with band energies, 4 runs (16 atoms, 48 k-points): from 9 s (bands at 4 k-points) to 38 s (bands at 14 k-points) on 4 vCPUs (Intel Xeon), summing to 90 s.", "Together these used 19 vCPU-minutes."]}}